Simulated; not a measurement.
{"formula": "LiSnAs", "space_group": "R-3m", "property": "band gap", "method": {"name": "HSE06, without phonons or spin–orbit coupling, but for the values that name the coupling", "program": "dft", "known_error": "In our tests HSE06 closed several narrow gaps, of up to 0.3 eV, and an optical one of 0.75 eV. A zero can also be false where the real crystal has a lower symmetry."}, "caution": "The crystal's structure or ground state is in some doubt; see the notes after the results.", "values": {"band_gap_eV": 0.0, "band_gap_with_spin_orbit_eV": 0.0}, "structure": {"cell": {"a": 4.198, "c": 25.873}, "sites": [["Li", "6c", 0, 0, 0.199], ["Sn", "6c", 0, 0, 0.3759], ["As", "6c", 0, 0, 0.0965]], "relaxed_in": "r²SCAN+rVV10", "starting_structure": "a calculated one from the Alexandria database"}, "ground_state": {"method": "r²SCAN+rVV10", "program": "dft", "energy_above_hull_meV_per_atom": 0, "band_gap_eV": 0.0, "band_gap_with_spin_orbit_eV": 0.0, "magnetic_order": "none"}, "notes_on_the_results": {"notes": ["The valence and conduction bands overlap, by at least 0.04 eV.", "When HSE06 is made self-consistent with spin–orbit coupling, any gap is still under 0.05 eV.", "The remaining notes are on the crystal's structure and ground state.", "Learned potentials relaxed some other structures of this formula and put them higher, and DFT didn't calculate them, so one may still be lower.", "The ground state's bands, in r²SCAN+rVV10, touch or overlap only slightly, and that functional can close a real gap."]}, "run_times": {"this_property": ["HSE06 single point with band energies (6 atoms, 196 k-points, bands at 6 k-points): 22 s on 16 vCPUs (AMD EPYC).", "HSE06+SOC single point with band energies (6 atoms, 196 k-points, bands at 2 k-points): 3.3 min on 16 vCPUs (AMD EPYC).", "Together these used 59 vCPU-minutes."]}}